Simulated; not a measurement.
{"property": "binding energies and charge levels of a defect pair", "host": "monoclinic HfO₂", "formula": "HfO2", "space_group": "P2_1/c", "defect": "Sn on a site of Hf next to W on a site of Hf", "symbol": "Sn_Hf–W_Hf", "method": "The defects' values and the gaps are calculated by DFT, and not measured. The main ones are the hybrid HSE06's, with PBE0's and r²SCAN's beside them where those were obtained. The program is the DFT code, a plane-wave PAW code, at 420 eV, with one mean-value k-point in each supercell. In every functional the cell is held at r²SCAN's lattice, and the host's sites and the distances between them are r²SCAN's. At each charge r²SCAN relaxed many starts in the small cell (sites, bonds made or broken, spins and random moves), and the best of those in the main cell. HSE06 then relaxed the best few at the charges that might be stable, with further starts where a carrier might settle on one atom. PBE0, whose gap is wider, relaxed HSE06's lowest states again. Charged cells have Kumagai and Oba's correction (Phys. Rev. B 89, 195205), by our own code, with the static permittivity. Band edges are the perfect crystal's in the same functional, a hybrid's from a coarse mesh plus r²SCAN's change to a fine one, and they aren't shifted to the measured gap. As a check of the size, r²SCAN's lowest structures were relaxed again in the large cell. There is no spin–orbit coupling, dispersion term or vibrational energy. Each run's spin is collinear and fixed. Open shells with no net spin were tried only on dangling bonds in a covalent crystal, or where some moments had turned over by themselves. Holes on separate anions were mostly tried only with parallel spins, so their net spin is undecided.", "known_error": "Against 60 measured levels of pairs, most of them in Si and none a deep one in an oxide, this method's HSE06 missed by 0.09 eV on average and by at most 0.42, so close levels or spins may be in the wrong order, and 14 of the 60 came out metastable or at or beyond a band's edge. Against 18 measured binding energies HSE06 missed by 0.21 eV on average and by at most 0.74, nearly always binding too strongly. Other functionals' values weren't checked against measurements. Levels in wide-gap oxides and nitrides are probably less sure, since they move with the share of exact exchange. The large cell moved about 95% of r²SCAN's levels and bindings by 0.09 eV or less, though it tends to move a layered host's further. Searching 61 defects again, with three times the random moves, found a lower state in HSE06 for 5 of them, by 0.2 to 0.5 eV, and at 7 of 183 stable charges.", "definitions": "The two parts are nearest neighbours of their kinds of site, and an interstitial lies beside its partner or on an atom beside it. A binding energy is the separate parts' energy less the pair's, so it's positive where they attract. At a fixed charge the parts share it in the cheapest way that their counted states allow, which may leave a hole (h⁺) or an electron (e⁻) to the crystal. At a given Fermi level each has its own stable charge, and electrons come and go at that level. A neutral defect is the lowest of its neutral state and its charged ones with their carriers given to the crystal, at the band's edge or self-trapped. Each charge has the lowest sites, shape and spin that were found for it, so a level may join states on unlike sites. Levels are thermodynamic. Stable charges, structures and unlabelled values are HSE06's. A level at or just beyond an edge is of a localised state, and may lie inside the real gap, above all where HSE06's is too narrow. Another functional's values are for the same charges, from its own valence band, and may lie outside its own gap. They're left out where no such state was obtained in it, or its lowest isn't counted. A state isn't counted if a carrier has over 30% of its weight spread on the far half of the atoms, so shallow, hydrogen-like levels are missing, and such a donor or acceptor shows as charged across the gap. Nor is one in which the host breaks down at an extreme charge, by joining its anions with more holes than the parts bring or by further atoms leaving their sites, though most that have a milder charge's shape do count, as do most pairs with v_O at +2. Such states weren't searched in full. A state's energy is its cell's less the perfect cell's, with its electrons exchanged at the valence band's top and no reservoir for its atoms. Its nearest atoms are in Å from its middle. An atom's moment is the spin in its share of the cell, which can be a neighbour's dangling bond's. A small v is a vacancy.", "notes_with_values_in_HSE06_unless_they_name_another_method": ["Some of these results are doubtful; see the notes after them."], "band_gap_eV": {"HSE06": 5.69, "PBE0": 6.45, "r2SCAN": 4.59}, "binding_energies": {"at_fixed_charge": [{"reaction": "Sn_Hf(0) + W_Hf(+2) → Sn_Hf–W_Hf(+2)", "binding_eV": {"HSE06": 0.25, "PBE0": 0.25, "r2SCAN": 0.22, "r2SCAN_in_the_large_cell": 0.21}}, {"reaction": "Sn_Hf(0) + W_Hf(+1) → Sn_Hf–W_Hf(+1)", "binding_eV": {"HSE06": 0.11, "PBE0": 0.11, "r2SCAN": 0.11, "r2SCAN_in_the_large_cell": 0.1}}, {"reaction": "Sn_Hf(0) + W_Hf(0) → Sn_Hf–W_Hf(0)", "binding_eV": {"HSE06": 0.05, "PBE0": 0.05, "r2SCAN": 0.06, "r2SCAN_in_the_large_cell": 0.06}}, {"reaction": "Sn_Hf(-2) + W_Hf(0) → Sn_Hf–W_Hf(-2)", "binding_eV": {"HSE06": 0.15, "PBE0": 0.15, "r2SCAN": 0.16, "r2SCAN_in_the_large_cell": 0.16}}, {"reaction": "Sn_Hf(-2) + W_Hf(-1) → Sn_Hf–W_Hf(-3)", "binding_eV": {"HSE06": -0.38, "PBE0": -0.38, "r2SCAN": -0.31, "r2SCAN_in_the_large_cell": -0.33}}], "by_fermi_level_in_HSE06": [{"fermi_level": "the host's own trapped hole's", "reaction": "Sn_Hf(+1) + W_Hf(+2) + e⁻ → Sn_Hf–W_Hf(+2)", "binding_eV": {"HSE06": 0.19}}, {"fermi_level": "mid-gap", "reaction": "Sn_Hf(0) + W_Hf(+1) → Sn_Hf–W_Hf(+2) + e⁻", "binding_eV": {"HSE06": 0.19}}, {"fermi_level": "the conduction band's bottom", "reaction": "Sn_Hf(-2) + W_Hf(-3) → Sn_Hf–W_Hf(-3) + 2 e⁻", "binding_eV": {"HSE06": -0.68}}], "between_neutral_defects_in_HSE06": {"binding_eV": {"HSE06": 0.05}, "with_their_carriers_in_the_crystal": []}, "further_apart_in_r2SCAN": {"charge": 2, "about": "Some pairings beyond nearest neighbours, on the nearest pair's kinds of site, each relaxed once at its spin, with no search. A negative energy means that it's bound more strongly.", "pairings": [{"sites_apart_Å": 4.54, "energy_above_the_nearest_pair_eV": {"r2SCAN": 0.2}}]}}, "stable_charges_in_HSE06": [2, 1, 0, -2, -3], "charge_transition_levels": [{"transition": "(+2/+1)", "above_valence_band_eV": {"HSE06": 2.93, "PBE0": 3.31, "r2SCAN": 2.34, "r2SCAN_in_the_large_cell": 2.33}, "below_conduction_band_in_HSE06_eV": 2.76}, {"transition": "(+1/0)", "above_valence_band_eV": {"HSE06": 3.52, "PBE0": 3.91, "r2SCAN": 2.85, "r2SCAN_in_the_large_cell": 2.84}, "below_conduction_band_in_HSE06_eV": 2.16}, {"transition": "(0/-2)", "above_valence_band_eV": {"HSE06": 4.49, "PBE0": 4.88, "r2SCAN": 3.76, "r2SCAN_in_the_large_cell": 3.77}, "below_conduction_band_in_HSE06_eV": 1.2}, {"transition": "(-2/-3)", "above_valence_band_eV": {"HSE06": 5.44, "PBE0": 5.84, "r2SCAN": 4.68, "r2SCAN_in_the_large_cell": 4.7}, "below_conduction_band_in_HSE06_eV": 0.25}], "levels_of_metastable_charges_between": [{"transition": "(0/-1)", "above_valence_band_eV": {"HSE06": 4.67, "r2SCAN": 3.9}, "below_conduction_band_in_HSE06_eV": 1.02}, {"transition": "(-1/-2)", "above_valence_band_eV": {"HSE06": 4.3, "r2SCAN": 3.63}, "below_conduction_band_in_HSE06_eV": 1.38}], "parts_alone": {"Sn_Hf": {"stable_charges_in_HSE06": [1, 0, -2], "charge_transition_levels": [{"transition": "(+1/0)", "above_valence_band_eV": {"HSE06": 0.16, "PBE0": 0.54}, "below_conduction_band_in_HSE06_eV": 5.53}, {"transition": "(0/-2)", "above_valence_band_eV": {"HSE06": 4.54, "PBE0": 4.94, "r2SCAN": 3.82, "r2SCAN_in_the_large_cell": 3.82}, "below_conduction_band_in_HSE06_eV": 1.15}], "levels_of_metastable_charges_between": [{"transition": "(0/-1)", "above_valence_band_eV": {"HSE06": 4.76, "PBE0": 5.17, "r2SCAN": 4.01, "r2SCAN_in_the_large_cell": 4.01}, "below_conduction_band_in_HSE06_eV": 0.92}, {"transition": "(-1/-2)", "above_valence_band_eV": {"HSE06": 4.31, "PBE0": 4.71, "r2SCAN": 3.62, "r2SCAN_in_the_large_cell": 3.63}, "below_conduction_band_in_HSE06_eV": 1.37}]}, "W_Hf": {"stable_charges_in_HSE06": [2, 1, 0, -1, -3], "charge_transition_levels": [{"transition": "(+2/+1)", "above_valence_band_eV": {"HSE06": 2.79, "PBE0": 3.16, "r2SCAN": 2.22, "r2SCAN_in_the_large_cell": 2.22}, "below_conduction_band_in_HSE06_eV": 2.9}, {"transition": "(+1/0)", "above_valence_band_eV": {"HSE06": 3.46, "PBE0": 3.85, "r2SCAN": 2.8, "r2SCAN_in_the_large_cell": 2.8}, "below_conduction_band_in_HSE06_eV": 2.22}, {"transition": "(0/-1)", "above_valence_band_eV": {"HSE06": 4.91, "PBE0": 5.31, "r2SCAN": 4.21, "r2SCAN_in_the_large_cell": 4.21}, "below_conduction_band_in_HSE06_eV": 0.78}, {"transition": "(-1/-3)", "above_valence_band_eV": {"HSE06": 5.53, "PBE0": 5.93, "r2SCAN": 4.78, "r2SCAN_in_the_large_cell": 4.81}, "below_conduction_band_in_HSE06_eV": 0.15}], "levels_of_metastable_charges_between": [{"transition": "(-2/-3)", "above_valence_band_eV": {"HSE06": 5.29, "PBE0": 5.68, "r2SCAN": 4.73, "r2SCAN_in_the_large_cell": 4.78}, "below_conduction_band_in_HSE06_eV": 0.4}]}}, "states": [{"method": "HSE06", "charge": 2, "stable_for_fermi_levels_eV": [0.0, 2.93], "net_spin_μB": 0, "structure": "One Sn lies on a 7-fold site of Hf, with 6 O at 2.00 to 2.15 Å. One W lies on a 7-fold site of Hf, with 7 O at 1.85 to 2.24 Å. Those two atoms are 3.54 Å apart.", "energy_eV": {"HSE06": 15035.216}, "of_which_Kumagai_Oba_correction_eV": 0.044, "nearest_atoms": ["Sn -0.18 -1.10 1.38", "W 0.18 1.10 -1.38", "O 1.31 -0.23 -2.01", "O 1.73 2.16 -1.06", "O -1.34 0.23 -0.61", "O -0.40 2.48 -2.63", "O 1.54 -2.10 1.57", "O 0.82 0.48 0.45", "O -0.92 -2.33 -0.11", "O 0.56 -0.33 3.15", "O -1.75 0.06 2.14", "O -1.30 -2.57 2.48", "O -0.86 0.12 -2.99", "O -0.84 2.67 -0.15"], "next_state_found": {"method": "HSE06", "higher_by_eV": {"HSE06": 0.04}, "net_spin_μB": 0, "structure": "One W lies on a 7-fold site of Hf, with 7 O at 1.86 to 2.18 Å. One Sn lies on a 7-fold site of Hf, with 6 O at 2.00 to 2.15 Å. Those two atoms are 3.67 Å apart."}}, {"method": "HSE06", "charge": 1, "stable_for_fermi_levels_eV": [2.93, 3.52], "net_spin_μB": 1, "structure": "One Sn lies on a 7-fold site of Hf, with 7 O at 2.01 to 2.55 Å. One W lies on a 7-fold site of Hf, with 7 O at 1.92 to 2.20 Å. Those two atoms are 3.65 Å apart. Its largest moments, in μB, are 0.74 on W.", "energy_eV": {"HSE06": 15038.144}, "of_which_Kumagai_Oba_correction_eV": -0.066, "nearest_atoms": ["Sn 0.92 0.19 1.57", "W -0.92 -0.19 -1.57", "O -2.01 -1.61 -0.86", "O -2.53 0.91 -1.83", "O -0.42 1.29 -0.30", "O 2.63 -0.86 1.79", "O 1.96 1.72 0.74", "O -1.61 -0.80 -3.37", "O 0.58 -1.26 -2.47", "O 1.65 0.90 3.40", "O -0.64 1.33 2.40", "O 0.19 -1.11 0.06", "O -0.18 -1.31 2.68", "O 0.15 1.31 -2.78"], "next_state_found": {"method": "HSE06", "higher_by_eV": {"HSE06": 0.08}, "net_spin_μB": 1, "structure": "One Sn lies on a 7-fold site of Hf, with 7 O at 2.02 to 2.43 Å. One W lies on a 7-fold site of Hf, with 7 O at 1.91 to 2.21 Å. Those two atoms are 3.99 Å apart. Its largest moments, in μB, are 0.74 on W."}}, {"method": "HSE06", "charge": 0, "stable_for_fermi_levels_eV": [3.52, 4.49], "net_spin_μB": 2, "structure": "One Sn lies on a 7-fold site of Hf, with 7 O at 2.03 to 2.35 Å. One W lies on a 7-fold site of Hf, with 7 O at 2.02 to 2.19 Å. Those two atoms are 3.41 Å apart. Its largest moments, in μB, are 1.48 on W.", "energy_eV": {"HSE06": 15041.667}, "of_which_Kumagai_Oba_correction_eV": 0, "nearest_atoms": ["Sn 0.24 -1.08 -1.29", "W -0.24 1.08 1.29", "O 1.44 2.17 1.53", "O 1.95 -2.16 -1.05", "O 1.37 0.41 -2.09", "O 0.97 -0.38 0.55", "O 0.51 0.42 3.08", "O -0.44 -2.49 -2.73", "O -1.80 -0.01 2.24", "O -0.84 2.55 -0.15", "O -1.31 0.07 -0.33", "O -1.28 2.62 2.45", "O -0.86 -2.61 -0.14", "O -0.96 0.00 -3.00"]}, {"method": "HSE06", "charge": -1, "stable_for_fermi_levels_eV": null, "net_spin_μB": 1, "structure": "One Sn lies on a 7-fold site of Hf, with 7 O at 2.06 to 2.50 Å. One W lies on a 7-fold site of Hf, with 7 O at 2.03 to 2.17 Å. Those two atoms are 3.42 Å apart. Its largest moments, in μB, are 1.42 on W and -0.37 on Sn. With opposed moments it may be a broken-symmetry stand-in, in which case the true spin state and the gaps to other spins may differ.", "energy_eV": {"HSE06": 15046.336}, "of_which_Kumagai_Oba_correction_eV": 0.232}, {"method": "HSE06", "charge": -2, "stable_for_fermi_levels_eV": [4.49, 5.44], "net_spin_μB": 2, "structure": "One Sn lies on a 7-fold site of Hf, with 7 O at 2.15 to 2.60 Å. One W lies on a 7-fold site of Hf, with 7 O at 1.97 to 2.21 Å. Those two atoms are 3.25 Å apart. Its largest moments, in μB, are 1.46 on W.", "energy_eV": {"HSE06": 15050.64}, "of_which_Kumagai_Oba_correction_eV": 0.628, "nearest_atoms": ["Sn -1.20 0.19 -1.08", "W 1.20 -0.19 1.08", "O 0.61 -0.89 -0.67", "O -0.46 0.91 0.95", "O -0.04 -1.69 1.80", "O 1.79 1.29 2.52", "O 2.26 -1.20 2.67", "O -0.13 1.91 -1.84", "O 2.21 1.35 -0.09", "O 2.85 -1.30 0.12", "O -2.13 -1.40 -2.70", "O -2.59 -1.46 0.19", "O -3.04 1.48 0.04", "O -2.58 1.42 -2.91"], "next_state_found": {"method": "HSE06", "higher_by_eV": {"HSE06": 0.13}, "net_spin_μB": 2, "structure": "One Sn lies on a 7-fold site of Hf, with 7 O at 2.13 to 2.61 Å. One W lies on a 7-fold site of Hf, with 7 O at 2.03 to 2.16 Å. Those two atoms are 3.47 Å apart. Its largest moments, in μB, are 1.46 on W and 0.10 on O."}}, {"method": "HSE06", "charge": -3, "stable_for_fermi_levels_eV": [5.44, 5.69], "net_spin_μB": 3, "structure": "One W lies on a 7-fold site of Hf, with 6 O at 2.01 to 2.29 Å. One Sn lies on a 7-fold site of Hf, with 7 O at 2.14 to 2.67 Å. Those two atoms are 3.20 Å apart. Its largest moments, in μB, are 2.15 on W, 0.12 on O, 0.10 on O and 0.10 on O.", "energy_eV": {"HSE06": 15056.079}, "of_which_Kumagai_Oba_correction_eV": 1.196, "nearest_atoms": ["W 1.08 -0.12 1.17", "Sn -1.08 0.12 -1.17", "O -0.53 1.00 0.73", "O -0.09 -1.68 1.79", "O 0.69 -1.00 -0.64", "O 1.83 1.30 2.51", "O -0.10 1.86 -1.94", "O 2.37 -1.28 2.59", "O 2.24 1.34 -0.15", "O -2.14 -1.46 -2.81", "O -2.58 -1.50 0.11", "O -3.06 1.44 -0.07", "O -2.56 1.39 -3.00", "O 3.11 -1.55 -0.18"], "next_state_found": {"method": "HSE06", "higher_by_eV": {"HSE06": 0.06}, "net_spin_μB": 1, "structure": "One Sn lies on a 7-fold site of Hf, with 7 O at 2.14 to 2.65 Å. One W lies on a 7-fold site of Hf, with 7 O at 1.97 to 2.28 Å. Those two atoms are 3.23 Å apart. Its largest moments, in μB, are 0.76 on W."}}, {"method": "HSE06", "charge": -4, "stable_for_fermi_levels_eV": null, "net_spin_μB": 2, "structure": "One W lies 0.42 Å from a 7-fold site of Hf, with 6 O at 2.00 to 2.57 Å. One Sn lies 0.35 Å from a 7-fold site of Hf, with 7 O at 2.14 to 2.76 Å. Those two atoms are 3.26 Å apart. Its largest moments, in μB, are 1.65 on W and 0.10 on O.", "energy_eV": {"HSE06": 15061.875}, "of_which_Kumagai_Oba_correction_eV": 1.895}, {"method": "HSE06", "charge": -5, "stable_for_fermi_levels_eV": null, "net_spin_μB": 1, "structure": "One W lies 0.51 Å from a 7-fold site of Hf, with 5 O at 1.99 to 2.14 Å and 1 Hf at 2.64 Å. One Sn lies 0.41 Å from a 7-fold site of Hf, with 6 O at 2.14 to 2.65 Å. Those two atoms are 3.30 Å apart. Its largest moments, in μB, are 0.85 on W.", "energy_eV": {"HSE06": 15067.742}, "of_which_Kumagai_Oba_correction_eV": 2.779}], "search": {"charges_tried": [-6, -5, -4, -3, -2, -1, 0, 1, 2, 3], "r2SCAN_relaxations_in_the_small_cell": 555, "r2SCAN_relaxations_in_the_main_cell": 63, "HSE06_relaxations": 25}, "host_crystal": {"lattice": "relaxed in r²SCAN", "primitive_cell_Å": ["5.1140 0.0000 -0.0063", "0.0000 5.1815 0.0000", "-0.8642 0.0000 5.2243"], "atoms_Å": ["Hf 0.8923 0.2168 1.5230", "Hf 3.3574 4.9648 3.6950", "Hf 3.7896 2.8075 1.0828", "Hf 0.4602 2.3740 4.1351", "O -0.1845 3.8465 2.7241", "O 4.4343 1.3350 2.4938", "O 4.0022 1.2557 5.1060", "O 0.2476 3.9258 0.1120", "O 1.6318 0.8613 3.4243", "O 2.6180 4.3202 1.7937", "O 2.1859 3.4521 4.4058", "O 2.0639 1.7294 0.8121"], "static_permittivity_in_r2SCAN_xx_yy_zz": [19.8, 18.3, 15.0], "supercells": {"small": {"atoms": 96, "nearest_image_Å": 10.6}, "main": {"atoms": 144, "nearest_image_Å": 12.4, "matrix": [[-1, 2, -1], [1, 2, 1], [2, -1, -1]], "k_point": [0.23, -0.23, -0.208]}, "large": {"atoms": 288, "nearest_image_Å": 15.9}}}, "notes_on_the_results": {"notes_with_values_in_HSE06_unless_they_name_another_method": ["Sn_Hf–W_Hf(-3) has another spin within 0.1 eV, so its spin is undecided.", "Sn_Hf–W_Hf(-6) has a state in which atoms of the host have left their sites, which isn't counted, whether the host or a guest holds the further electrons. It would lie under the more positive charges for a Fermi level above 5.61 eV.", "W_Hf(-3) has more electrons than such parts usually hold, near the conduction band, so some may be the host's own.", "W_Hf(-4) has a state in which atoms of the host have left their sites, which isn't counted, whether the host or a guest holds the further electrons. It would lie under the more positive charges for a Fermi level above 5.49 eV.", "In HSE06 the host traps a hole by itself, 0.10 eV from the band's edge, so a further one that a defect holds no more than 0.05 eV deeper isn't counted."]}, "run_times": ["search of many r²SCAN relaxations, four at a time, in the small cell, 13 runs (96 atoms): 2,149 to 4,175 s each on 16 vCPUs (AMD EPYC).", "r²SCAN relaxation, in the main cell, 65 runs: 79 to 708 s each on 8 vCPUs (AMD EPYC, Intel Xeon).", "HSE06 band edges, in the primitive cell (12 atoms): 17 s on 32 vCPUs (AMD EPYC).", "r²SCAN band edges, in the primitive cell, 2 runs (12 atoms): 8 to 42 s each on 32 vCPUs (AMD EPYC).", "HSE06 relaxation, in the main cell, 26 runs: 7 to 26 s each on one H100.", "r²SCAN relaxation, in the large cell: 94 s on 32 vCPUs (AMD EPYC).", "r²SCAN relaxation, in the large cell, 7 runs: 8 to 17 s each on one H100.", "PBE0 relaxation, in the main cell, 8 runs: 7 to 12 s each on one H100.", "PBE0 band edges, in the primitive cell (12 atoms): 15 s on 32 vCPUs (AMD EPYC)."]}